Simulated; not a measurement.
{"formula": "CaZn2Al4", "space_group": "Cmmm", "property": "relaxed structure and formation energy", "method": {"name": "r²SCAN", "program": "dft", "known_error": "On alloys and other crystals with few anions or none in our tests, it missed measured formation enthalpies by 0.05 eV per atom and volumes by 1.5% on average. Its competing phases and elements may have used any of our builds. Put on one zero, their energies agreed within 0.13 meV per atom in nine of ten, but about one magnetic run in fifty ended in another state."}, "notes": ["A learned potential took the relaxation's first steps, and DFT finished it. No distortion of lower symmetry was looked for, except any that an order of spins or orbitals brings, so the crystal may be unstable against one.", "The hull is built from a list of measured and predicted phases of these elements, in the same method. Most of those were relaxed by a learned potential and then loosely by DFT, which in a few left the potential's cell as it was.", "The states at the Fermi level are averaged over about 0.1 eV.", "A label such as Al1 counts that element's sites, in the structure's order.", "The formation energy is relative to fcc Ca, hcp Zn and fcc Al.", "Our list of phases has no other structure of this formula, so none was compared."], "values": {"formation_energy_eV_per_atom": -0.198, "energy_above_hull_meV_per_atom": 44, "cohesive_energy_eV_per_atom": 2.97, "band_gap_eV": 0.0, "states_at_fermi_level_per_eV_per_atom": 0.29, "unenhanced_sommerfeld_coefficient_mJ_per_K2_per_mol_of_atoms": 0.69, "density_g_per_cm3": 3.62, "volume_Å3_per_atom": 18.25, "magnetic_order": "none", "dimensions_of_bonding": 3, "is_polar": false, "nearest_neighbours_Å": {"Zn–Zn": 2.45, "Zn–Al": 2.56, "Ca–Zn": 3.16}, "neighbours": {"Ca": "8 Zn at 3.16 Å and 8 Al (4 at 3.46 and 4 at 3.49 Å)", "Zn": "1 Zn at 2.45 Å, 4 Al (2 at 2.56 and 2 at 2.62 Å) and 4 Ca at 3.16 Å", "Al1": "2 Zn at 2.62 Å, 8 Al (2 at 2.80, 2 at 2.85 and 4 at 2.91 Å) and 2 Ca at 3.46 Å [cuboctahedron]", "Al2": "2 Zn at 2.56 Å, 8 Al (2 at 2.81, 2 at 2.85 and 4 at 2.91 Å) and 2 Ca at 3.49 Å"}, "lowest_mixture_of_other_formulas": [{"formula": "CaZn2Al2", "space_group": "I4/mmm", "share_of_atoms": 0.714, "formation_energy_eV_per_atom": -0.338, "structure_is_from": "the Materials Project"}, {"formula": "Al", "share_of_atoms": 0.286}], "energy_above_that_mixture_meV_per_atom": 44}, "structure": {"cell": {"a": 4.05, "b": 15.108, "c": 4.175}, "sites": [["Ca", "2a", 0, 0, 0], ["Zn", "4j", 0, 0.4188, 0.5], ["Al", "4i", 0, 0.314, 0], ["Al", "4j", 0, 0.1853, 0.5]], "relaxed_in": "r²SCAN", "before_relaxation": {"source": "a calculated one from the Alexandria database", "space_group": "Cmmm", "cell": {"a": 4.203, "b": 15.314, "c": 4.106}, "sites": [["Ca", "2a", 0, 0, 0], ["Zn", "4j", 0, 0.4183, 0.5], ["Al", "4i", 0, 0.31, 0], ["Al", "4j", 0, 0.1857, 0.5]]}}, "notes_on_the_results": {"notes": ["The relaxed crystal is itself among the listed phases, one from Alexandria.", "No moments survive from a start with parallel spins."]}, "run_times": {"relaxation_and_ground_state": ["The learned potential PET-MAD, first guess at the structure, which DFT may not use (7 atoms): 11 s on 4 vCPUs (Intel Xeon).", "r²SCAN single point, 4 runs (7 atoms): from 5 s (64 k-points, spin-polarised) to 12 s (672 k-points) on 4 vCPUs, summing to 32 s.", "r²SCAN relaxation, 2 runs (7 atoms): 25 s (320 k-points, 10 steps) and 40 s (672 k-points, 7 steps) on 4 vCPUs (Intel Xeon).", "r²SCAN single point with band energies (7 atoms, 336 k-points, bands at 302 k-points): 8 s on 4 vCPUs (AMD EPYC 9R45).", "Together these used 7.7 vCPU-minutes."]}}